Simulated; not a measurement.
{"formula": "K2MgH4", "space_group": "I4/mmm", "property": "point defect", "of": {"defect": "H vacancy", "site": ["H", "4e", 0, 0, 0.1479]}, "method": {"name": "DD-RSH-CAM supercell at one k-point, with the atoms held where r²SCAN left them after a search in PBEsol, and corrected for its size", "program": "VASP 6.6.1, with our DFT code for the band gap and the permittivities, and pydefect 0.10.1 for the correction", "known_error": "Seven anion vacancies' levels were 0.2 eV from measured ones on average."}, "notes": ["The remaining notes are on the crystal's structure and ground state.", "The gap in r²SCAN is typically 20 to 30% too narrow, by our tests."], "values": {"host_band_gap_eV": 6.11, "stable_charges": [1, 0, -1], "transition_levels": [{"charges": "+1/0", "above_valence_band_eV": 3.71, "below_conduction_band_eV": 2.4}, {"charges": "0/-1", "above_valence_band_eV": 5.11, "below_conduction_band_eV": 1.0}]}, "structure": {"cell": {"a": 4.009, "c": 13.529}, "sites": [["K", "4e", 0, 0, 0.3558], ["Mg", "2a", 0, 0, 0], ["H", "4c", 0, 0.5, 0], ["H", "4e", 0, 0, 0.1479]], "relaxed_in": "r²SCAN", "starting_structure": "a measured one, of the deuterated compound, from the Crystallography Open Database"}, "ground_state": {"method": "r²SCAN", "program": "our DFT code", "energy_above_hull_meV_per_atom": 0, "magnetic_order": "none"}, "notes_on_the_results": {"notes": ["Charges from +1 to −1 were calculated, in a supercell of 63 atoms whose images lie 10.9 Å apart. There, at one mean-value k-point, away from Γ, VASP relaxed six defect structures with PBEsol, and then, with r²SCAN, the best at each charge that the defect held. A relaxation stops, often at its first step in the second functional, once it is predicted to gain under 4 meV more in the first or 8 meV in the second, and that gain is counted. One that runs out of steps may have up to 50 meV left. The size correction (after Kumagai and Oba) uses a static permittivity of 6.4 to 7.6 by axis. Of two sites it is on the one that is lowest at a charge of +1, by 0.10 eV in PBEsol. Its other charges were started only there, and on another site its levels may differ.", "VASP then ran DD-RSH-CAM on three of the defect's structures and on the perfect cell, with the atoms held. Those are the states that were stable in r²SCAN or might become so, and the hybrid hasn't tested any other charge. The valence-band top is the perfect cell's highest level, moved by r²SCAN's step from its k-point to the true top, and the gap of 6.1 eV is DD-RSH-CAM's by our DFT code. DD-RSH-CAM's share of exact exchange falls from 100% at short range to 34% at long range, which is the inverse of the crystal's electronic permittivity, and is half way between at 0.4 Å.", "As the Fermi level rises through the gap, the defect's charge goes from +1 to 0, then −1. (+1/0) lies 3.71 eV above the valence-band top and 2.40 eV below the conduction-band bottom. (0/−1) lies 5.11 eV above the valence-band top and 1.00 eV below the conduction-band bottom.", "Counting from the valence-band top, the study from r²SCAN's energies, in HSE06's gap of 4.5 eV, has (+1/0) at 2.70 eV; (0/−1) at 4.16 eV. That puts (+1/0) 1.82 eV and (0/−1) 0.35 eV below HSE06's conduction-band bottom.", "At a charge of +1, its nearest Mg (at first 2.00 Å away) moves about 0.3 Å outwards. At a charge of 0, with one unpaired electron and 80% of the atoms' spin on five K and one Mg, its nearest Mg (at first 2.00 Å away) moves about 0.1 Å outwards. At a charge of −1, its nearest Mg (at first 2.00 Å away) moves about 0.15 Å inwards."]}, "run_times": {"this_property": ["Our DFT code, r²SCAN DFPT permittivity and Born charges with their ground state (7 atoms, 100 k-points, further k-points of its own for the field's response): 11 s on 4 vCPUs (AMD EPYC).", "Our DFT code, RPA@r²SCAN dielectric matrix at one q-point with its ground state (7 atoms, 9 k-points, 976 empty bands, 150 eV screening cutoff): 8 s on 16 vCPUs (AMD EPYC).", "Our DFT code, DD-RSH-CAM single point (7 atoms, 75 k-points): 13 s on 16 vCPUs (Intel Xeon).", "Our DFT code, DD-RSH-CAM's screened stand-in single point with band energies (7 atoms, 75 k-points, bands at 5 k-points): 23 s on 16 vCPUs (AMD EPYC).", "Our DFT code, r²SCAN single point (7 atoms, 100 k-points): 4 s on 4 vCPUs (AMD EPYC).", "Our DFT code, HSE06 single point with band energies (7 atoms, 75 k-points, bands at 5 k-points): 17 s on 16 vCPUs (AMD EPYC).", "Our DFT code, r²SCAN single point with band energies (7 atoms, 147 k-points, bands at 4 k-points): 4 s on 4 vCPUs (AMD EPYC).", "Our DFT code, r²SCAN DFPT Γ-point phonons, permittivity and Born charges with their ground state (7 atoms, 100 k-points, further k-points of its own for the field's response): 17 s on 4 vCPUs (AMD EPYC).", "pydefect, finite-size charge corrections, 7 runs: 2 s each on 4 vCPUs, summing to 14 s.", "Its runs, timed or not, include those on the perfect crystal, and the semilocal search for the defect's structures."]}}